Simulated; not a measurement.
{"fragment": "H2", "formula": "H2", "covered_by": "CO*, 10 in the cell, or 9.8 a nm²", "face": "Ru(0001)", "about": "Part of a network of reactions for the thermal atomic layer deposition of Ru on itself. The slab was cut from the crystal at rev-vdW-DF2's lattice (a = 2.711, c = 4.276 Å), and is 6.4 Å thick, with its lowest 50% of atoms held. In rev-vdW-DF2's tests of this slab with Cl, CO and an adatom, a finer k-mesh than the energies' moved an energy of adsorption by up to 0.01 eV (0.5%), a wider cell (where the site was the same) by 0.01 eV (0.6%), and more held layers by 0.07 eV (3.3%), where the percentages are of those energies' mean size.", "method": "Plane-wave PAW DFT in our DFT code. rev-vdW-DF2 made the structures and vibrations, from starts that learned potentials proposed, and r²SCAN+rVV10, optB88-vdW and RPBE are single points on those structures. optB88-vdW is close kin to rev-vdW-DF2, so their agreement shows little. RPBE has no dispersion, so it binds large fragments too weakly, to the slab and to each other. A star marks what is adsorbed. Energies are electronic, with no zero-point energy unless they say so. PET-MAD ran with D3 dispersion. The slab is Ru64, with its lowest 32 atoms held, in a cell of 1.02 nm² by 22.5 Å, with a dipole correction. Its k-mesh is 2×2 shifted for structures and 3×3 shifted for energies, which are extrapolated from a Gaussian smearing of 0.2 eV. Each energy had a search for lower electronic states. rev-vdW-DF2's also tested for a magnet, and the other methods have spin only where it found one. In a bond or a structure the slab's atoms are marked (s) and the layer's (l), and z is from the slab's highest atom under the layer alone. Atoms count as bonded within 1.22 times the sum of their covalent radii plus 0.1 Å, and hollows of different stacking aren't told apart. Wavenumbers are with the slab held still, so by the reduced mass the stretch of a bond to one of its atoms is too low, by up to about half where that atom is much the lighter. The layer is held still too, so the stretch of a heavy atom's bond to one of its light atoms can be several times too low. The layer's copies are spectators, and whatever the equation names is added to them. Every structure has that same count, which stay whole on the slab but are arranged anew, and its energy is taken against the layer alone, as its own search arranged it, which needn't be the lowest way. What is added can squeeze the spectators into the rest of a small cell, which can cost more than on a wide face at this coverage. Only a metal atom that is added, bare or in a complex, may bond to spectators, and not if one of its ligands is their like. Any other bond to one counts as another species, and so as another step. Whether such a layer would form, or last at a process's temperature, isn't tested here.", "the_layer_alone_in_rev-vdW-DF2": {"copies_by_their_bonds": {"C to 3 Ru": 7, "C to 1 Ru": 3}}, "known_errors": ["Against 9 binding energies of H, O and small molecules on Ru, Rh and Ir, derived from measurements, the mean absolute error was 0.33 eV (29% of the mean size) in rev-vdW-DF2, 0.49 (43%) in r²SCAN+rVV10, 0.33 (29%) in optB88-vdW and 0.29 (25%) in RPBE. In rev-vdW-DF2, all of them were too strong. RPBE's error is mostly that of NH₃ and two alkanes, which it binds too weakly or not at all. In rev-vdW-DF2, 7 differences between them of over 0.2 eV (0.61 on average) were 25% off, and 100% had the right sign. So rev-vdW-DF2 missed our pass mark (0.2 eV and 25%, with differences under 50% off and 85% right in sign). Trends between faces are barely tested. No measured case had a halogen, a precursor or a large ligand, or was on Mo or a compound.", "That check is of clean faces. Among spectators only two values were checked, water's binding among O on Ru and CO's barrier to burning among O on Rh (with 0.44 of a layer, against the measured 0.5), and the mean absolute error was 0.18 eV (20% of the mean size) in rev-vdW-DF2, 0.33 (37%) in r²SCAN+rVV10, 0.18 (21%) in optB88-vdW and 0.27 (30%) in RPBE. These are too few for a pass.", "A lower arrangement may exist. A fragment that is no step's reactant has seldom had such a start.", "Of 161 random states and tops on covered faces, a search twice as long from another seed found one lower by over 0.1 eV for 29 (18%), by 1.12 eV at most, and only a higher one for 25. It found one for 1 of the 2 that had none.", "In 14 random cases with no spin in the narrower cells, VASP's r²SCAN+rVV10 gave the saddles' heights over their two ends within 0.008 eV of this program's on average (1.0% of their mean size), and 0.04 eV at worst."], "search": "The learned potential PET-MAD relaxed 56 starts, and then 32 changes to the lowest. The starts brought the free molecule down onto the layer or into a hole in it, or took its poses from the clean face, so a lower form may lie behind a barrier. Some were set aside, as it left the surface (2 starts). Another learned potential relaxed the lowest again. DFT relaxed 6 of the proposed structures.", "reaction": "H2(g) → H2*", "its_energy_eV": {"covered": {"rev-vdW-DF2": -0.4, "r²SCAN+rVV10": -0.49, "optB88-vdW": -0.32, "RPBE": 0.03, "range": "0.52 eV, 168% of their mean size (0.17 eV without RPBE)", "signs": "too near zero to tell"}, "clean": {"rev-vdW-DF2": -0.52, "r²SCAN+rVV10": -0.69, "optB88-vdW": -0.44, "RPBE": -0.28}}, "rise_from_the_clean_face_eV": {"rev-vdW-DF2": 0.12, "r²SCAN+rVV10": 0.2, "optB88-vdW": 0.12, "RPBE": 0.31, "range": "0.19 eV, 101% of their mean size (0.08 eV without RPBE)", "signs": "agree"}, "entrance": "PET-MAD pressed the molecule through the layer onto the slab and lifted it off in several ways, and DFT relaxed only the highest point of the lowest one or two, with the height of its centre held and springs that keep its bonds from stretching far, which can raise it. A point whose layer then moved by over 0.8 Å is passed over, so the easiest way in may be lower. It lay 4.8 Å from the slab, and at -0.07 eV against the free molecule in rev-vdW-DF2. So no clear barrier over the gas was seen, but the potential may hide one further in.", "in_rev-vdW-DF2": {"bonded": "H to 1 Ru (×2)", "bonded_on_the_clean_face": "H to 1 Ru (×2)", "bonds_to_the_slab_Å": {"H1–Ru(s)": [1.85], "H2–Ru(s)": [1.86]}, "own_bonds_Å": {"H1–H2": 0.83}, "bader_charge_e": 0.04, "bader_charges_e": {"H1": 0.03, "H2": 0.02}, "work_function_eV": {"the_layer_alone": 6.91, "with_it": 6.84}, "wavenumbers_cm-1": "188 417 496 743 1342 3208", "to_the_nearest_spectators_Å": ["H2–C(l) 2.66", "H1–C(l) 2.71", "H2–C(l) 2.80"], "structure_Å": "H1 0.00 0.00 1.67; H2 0.72 -0.40 1.69; Ru(s) 0.39 -0.22 -0.13; C(l) 3.01 -1.73 1.41; C(l) -2.33 1.37 1.51; C(l) 2.95 1.28 1.52"}, "doubts": ["Some of these results are doubtful; see the notes after them."], "notes_on_the_results": {"doubts": ["On PET-MAD 9 of 40 starts of H2* on the clean face broke up, so it may split as it lands. Its state is only the lowest that stayed whole."]}, "run_times": ["a search for a fragment's layers with the learned potential PET-MAD (104 atoms): 2,716 s on 16 vCPUs (AMD EPYC).", "anneals by molecular dynamics, and relaxations with a learned potential, and not DFT (84 atoms): 67 s on one shared H100.", "relaxations with a learned potential, and not DFT, 2 runs (84 to 86 atoms): 2 s each on one shared H100.", "rev-vdW-DF2 relaxation of a slab in our DFT code, 10 runs (84 to 86 atoms): 60 to 326 s each on 16 vCPUs (AMD EPYC, Intel Xeon).", "rev-vdW-DF2 single point on a slab in our DFT code, with a search for lower electronic states, 6 runs (84 to 86 atoms): 22 to 470 s each on 16 vCPUs (AMD EPYC).", "a search for a fragment's poses with the learned potential PET-MAD (66 atoms): 158 s on 16 vCPUs (AMD EPYC).", "a search for a fragment's poses among spectators with the learned potential PET-MAD (86 atoms): 563 s on 16 vCPUs (Intel Xeon).", "r²SCAN+rVV10 single point on a slab in our DFT code, with a search for lower electronic states, 4 runs (84 to 86 atoms): 137 to 264 s each on 16 vCPUs (AMD EPYC, Intel Xeon).", "optB88-vdW single point on a slab in our DFT code, with a search for lower electronic states, 4 runs (84 to 86 atoms): 42 to 328 s each on 16 vCPUs (AMD EPYC, Intel Xeon).", "RPBE single point on a slab in our DFT code, with a search for lower electronic states, 4 runs (84 to 86 atoms): 32 to 114 s each on 16 vCPUs (AMD EPYC, Intel Xeon).", "rev-vdW-DF2 force constants of an adsorbate by finite differences in our DFT code (86 atoms): 169 s on 16 vCPUs (AMD EPYC).", "rev-vdW-DF2 relaxation with a molecule's height held in our DFT code, with the learned potential PET-MAD choosing the steps, 2 runs (86 atoms): 108 to 110 s each on 16 vCPUs (AMD EPYC)."]}